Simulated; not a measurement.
{"formula": "La2Pt4CuAs3", "space_group": "P-4m2", "property": "relaxed structure and formation energy", "method": {"name": "r²SCAN", "program": "our DFT code", "known_error": "On compounds other than oxides and halides in our tests, it missed measured formation enthalpies by 0.06 eV per atom and volumes by 1.6% on average. Its competing phases and elements may have used any of our builds. Put on one zero, their energies agreed within 0.13 meV per atom in nine of ten, but about one magnetic run in fifty ended in another state."}, "notes": ["A learned potential took the relaxation's first steps, and DFT finished it. No distortion of lower symmetry was looked for, except any that an order of spins or orbitals brings, so the crystal may be unstable against one.", "The values with spin–orbit coupling rest on a further run, with no atom moved. All the others leave it out. In our tests on six compounds, our DFT code and VASP differed by 0.01 eV per atom on average in the coupling's effect on the formation energy.", "The hull is built from a list of measured and predicted phases of these elements, in the same method. Most of those were relaxed by a learned potential and then loosely by DFT, which in a few left the potential's cell as it was.", "In our tests the cohesive energies of 22 transition metals missed by 0.4 eV per atom on average, and a compound carries its elements' errors in proportion.", "The states at the Fermi level are averaged over about 0.1 eV.", "A label such as Pt1 counts that element's sites, in the structure's order.", "The formation energy is relative to double hcp La, fcc Pt, fcc Cu and black As (not its usual form).", "Our list of phases has no other structure of this formula, so none was compared."], "structure": {"cell": {"a": 4.428, "c": 9.841}, "sites": [["La", "2g", 0, 0.5, 0.2501], ["Pt", "1a", 0, 0, 0], ["Pt", "1b", 0.5, 0.5, 0], ["Pt", "2g", 0, 0.5, 0.6174], ["Cu", "1c", 0.5, 0.5, 0.5], ["As", "1d", 0, 0, 0.5], ["As", "2g", 0, 0.5, 0.868]], "relaxed_in": "r²SCAN", "before_relaxation": {"source": "a calculated one from the Alexandria database", "space_group": "P-4m2", "cell": {"a": 4.436, "c": 9.996}, "sites": [["La", "2g", 0, 0.5, 0.25], ["Pt", "1a", 0, 0, 0], ["Pt", "1b", 0.5, 0.5, 0], ["Pt", "2g", 0, 0.5, 0.6197], ["Cu", "1c", 0.5, 0.5, 0.5], ["As", "1d", 0, 0, 0.5], ["As", "2g", 0, 0.5, 0.8668]]}}, "values": {"formation_energy_eV_per_atom": -0.961, "energy_above_hull_meV_per_atom": 76, "cohesive_energy_eV_per_atom": 5.27, "band_gap_eV": 0.0, "states_at_fermi_level_per_eV_per_atom": 0.43, "unenhanced_sommerfeld_coefficient_mJ_per_K2_per_mol_of_atoms": 1.02, "density_g_per_cm3": 11.59, "volume_Å3_per_atom": 19.29, "magnetic_order": "none", "formation_energy_with_spin_orbit_eV_per_atom": -0.94, "band_gap_with_spin_orbit_eV": 0.0, "states_at_fermi_level_with_spin_orbit_per_eV_per_atom": 0.42, "dimensions_of_bonding": 3, "is_polar": false, "nearest_neighbours_Å": {"Pt–As": 2.47, "Pt–Cu": 2.5, "La–Cu": 3.31}, "neighbours": {"La": "2 Cu at 3.31 Å, 6 As (2 at 3.31 and 4 at 3.34 Å) and 9 Pt (4 at 3.31, 4 at 3.39 and 1 at 3.61 Å) [LaAs₆ trigonal prism; 1 more As at 3.76 Å]", "Pt1 and Pt2": "4 As at 2.57 Å, 4 Pt at 3.13 Å and 4 La at 3.31 Å [PtAs₄ tetrahedron, angles 105 to 119°]", "Pt3": "3 As (1 at 2.47 and 2 at 2.50 Å), 2 Cu at 2.50 Å and 5 La (4 at 3.39 and 1 at 3.61 Å)", "Cu": "4 Pt at 2.50 Å and 4 La at 3.31 Å", "As1": "4 Pt at 2.50 Å and 4 La at 3.31 Å [distorted AsPt₄La₄ triangular dodecahedron]", "As2": "5 Pt (1 at 2.47 and 4 at 2.57 Å) and 4 La at 3.34 Å"}, "lowest_mixture_of_other_formulas": [{"formula": "LaPtAs", "space_group": "P6_3/mmc", "share_of_atoms": 0.492, "formation_energy_eV_per_atom": -1.473, "structure_is_by_analogy": true}, {"formula": "La2Pt8As", "space_group": "Amm2", "share_of_atoms": 0.197, "formation_energy_eV_per_atom": -0.944, "structure_is_by_analogy": true}, {"formula": "PtAs2", "space_group": "Pa-3", "share_of_atoms": 0.177, "formation_energy_eV_per_atom": -0.592, "structure_is_from": "the Materials Project"}, {"formula": "PtCu3", "space_group": "Pm-3m", "share_of_atoms": 0.133, "formation_energy_eV_per_atom": -0.158, "structure_is_from": "the Materials Project"}], "energy_above_that_mixture_meV_per_atom": 76}, "notes_on_the_results": {"notes": ["Through its 6 As, La shares faces with 2 La, edges with 2 La and 9 Pt, and corners with 8 La (La–As–La 124 to 139°) and 10 Pt. Through their 4 As, Pt1 and Pt2 each share edges with 4 La and 4 Pt, and corners with 8 La and 8 Pt (Pt–As–Pt 119 to 120°). Through its 3 As, Pt3 shares edges with 5 La, and corners with 2 La and 10 Pt (Pt–As–Pt 102 to 125°). That count leaves out Cu.", "No lower state came from starting with parallel or opposed spins."]}, "run_times": {"relaxation_and_ground_state": ["The learned potential PET-MAD, first guess at the structure, which DFT may not use (10 atoms): 29 s on 4 vCPUs (Intel Xeon).", "Our DFT code, r²SCAN single point, 9 runs (10 atoms): from 18 s (196 k-points, light settings) to 78 s (486 k-points) on 4 vCPUs, summing to 4.9 min.", "Our DFT code, r²SCAN single point, 3 runs (20 atoms, spin-polarised, light settings): from 17 s (98 k-points) to 33 s (128 k-points) on 16 vCPUs, summing to 67 s.", "Our DFT code, r²SCAN relaxation (10 atoms, 196 k-points, 5 steps): 24 s on 4 vCPUs (AMD EPYC).", "Our DFT code, r²SCAN single point with band energies (10 atoms, 256 k-points, bands at 126 k-points): 16 s on 16 vCPUs (AMD EPYC).", "Our DFT code, r²SCAN single point with density of states (10 atoms, 147 k-points, 1,176-point k-mesh for the density of states): 10 s on 16 vCPUs (AMD EPYC).", "Our DFT code, r²SCAN+SOC single point with density of states (10 atoms, 147 k-points, 1,176-point k-mesh for the density of states): 30 s on 16 vCPUs (AMD EPYC).", "Together these used 56 vCPU-minutes."]}}